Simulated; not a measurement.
{"formula": "K2In2GeO6", "space_group": "C2/m", "property": "relaxed structure and formation energy", "method": {"name": "r²SCAN", "program": "dft", "known_error": "On oxides and halides in our tests, it missed measured formation enthalpies by 0.07 eV per atom and volumes by 1% on average. Its competing phases and elements may have used any of our builds. Put on one zero, their energies agreed within 0.13 meV per atom in nine of ten, but about one magnetic run in fifty ended in another state."}, "notes": ["A learned potential took the relaxation's first steps, and DFT finished it. No distortion of lower symmetry was looked for, except any that an order of spins or orbitals brings, so the crystal may be unstable against one.", "The hull is built from a list of measured and predicted phases of these elements, in the same method. Most of those were relaxed by a learned potential and then loosely by DFT, which in a few left the potential's cell as it was.", "A label such as O1 counts that element's sites, in the structure's order.", "The formation energy is relative to bcc K, tetragonal In, diamond Ge and O₂ molecules.", "Our list of phases has no other structure of this formula, so none was compared.", "The gap in r²SCAN is typically 20 to 30% too narrow, by our tests."], "structure": {"cell": {"a": 5.472, "b": 9.385, "c": 6.501, "beta": 106.6}, "sites": [["K", "4g", 0, 0.1694, 0], ["In", "4h", 0, 0.3346, 0.5], ["Ge", "2c", 0, 0, 0.5], ["O", "4i", 0.238, 0, 0.3305], ["O", "8j", 0.207, 0.151, 0.6712]], "relaxed_in": "r²SCAN", "before_relaxation": {"source": "a calculated one from the Alexandria database", "space_group": "C2/m", "cell": {"a": 5.554, "b": 9.519, "c": 6.589, "beta": 106.57}, "sites": [["K", "4g", 0, 0.1687, 0], ["In", "4h", 0, 0.3345, 0.5], ["Ge", "2c", 0, 0, 0.5], ["O", "4i", 0.2388, 0, 0.3301], ["O", "8j", 0.2071, 0.1513, 0.6721]]}}, "values": {"formation_energy_eV_per_atom": -1.831, "energy_above_hull_meV_per_atom": 65, "cohesive_energy_eV_per_atom": 4.32, "band_gap_eV": 2.97, "gap_is_direct": false, "least_direct_gap_eV": 3.05, "density_g_per_cm3": 4.95, "volume_Å3_per_atom": 14.54, "magnetic_order": "none", "dimensions_of_bonding": 3, "is_polar": false, "nearest_neighbours_Å": {"Ge–O": 1.93, "In–O": 2.18, "K–O": 2.69}, "neighbours": {"K": "6 O (2 at 2.69, 2 at 2.70 and 2 at 2.83 Å)", "In": "6 O (2 at 2.18, 2 at 2.19 and 2 at 2.20 Å) [InO₆ octahedron, angles 75 to 100°]", "Ge": "6 O (2 at 1.93 and 4 at 1.95 Å) [GeO₆ octahedron, angles 87 to 93°]", "O1": "1 Ge at 1.93 Å, 2 In at 2.19 Å and 2 K at 2.69 Å", "O2": "1 Ge at 1.95 Å, 2 In at 2.18 and 2.20 Å and 2 K at 2.70 and 2.83 Å"}, "shortest_distances_of_other_pairs_Å": {"In–In": 3.1, "K–K": 3.13, "In–Ge": 3.14, "K–In": 3.6, "K–Ge": 3.62}, "lowest_mixture_of_other_formulas": [{"formula": "K2GeO3", "space_group": "Cmce", "share_of_atoms": 0.545, "formation_energy_eV_per_atom": -1.932, "structure_is_by_analogy": true}, {"formula": "In2O3", "space_group": "Ia-3", "share_of_atoms": 0.455, "formation_energy_eV_per_atom": -1.851, "structure_is_from": "the Materials Project"}], "energy_above_that_mixture_meV_per_atom": 65}, "notes_on_the_results": {"notes": ["Through its 6 O, In shares edges with 3 In and 3 Ge. Through its 6 O, Ge shares edges with 6 In. That count leaves out K.", "No moments survive from a start with parallel spins.", "The band gap is indirect, from a point near k = (0.27, 1, −0.23) to Γ. The least direct gap lies at Γ. Here k is in the reciprocal axes of the conventional cell."]}, "run_times": {"relaxation_and_ground_state": ["The learned potential PET-MAD, first guess at the structure, which DFT may not use (11 atoms): 9 s on 4 vCPUs (AMD EPYC).", "r²SCAN single point, 2 runs (11 atoms): 16 s (63 k-points, spin-polarised) and 22 s (245 k-points) on 4 vCPUs (Intel Xeon).", "r²SCAN relaxation (11 atoms, 63 k-points, 6 steps): 16 s on 4 vCPUs (Intel Xeon).", "r²SCAN single point with band energies (11 atoms, 63 k-points, bands at 136 k-points): 10 s on 16 vCPUs (Intel Xeon).", "r²SCAN single point with band energies (11 atoms, 63 k-points, bands at 15 k-points): 14 s on 4 vCPUs (Intel Xeon).", "Together these used 7.8 vCPU-minutes."]}}